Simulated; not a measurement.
{"series": "Selective deposition: Mo(C₆H₆)₂ [bis(benzene)molybdenum], after each inhibitor, on two surfaces. The first is bare TiN(100), and the second is amorphous Al₂O₃ with 7.2 OH per nm²", "what_changes": "the inhibitor", "about": "These values are gathered from the members' own records, and the series may have further members that aren't given here. A pair of members is compared in the methods that have both. The methods disagree on it if two put it in opposite orders, each by more than any stated margin, and it's otherwise too close to tell if one is within that margin. Signs are counted likewise. A percentage is null where the mean size is within the margin. Agreement between methods doesn't show that they're right.", "quantities": [{"quantity": "the inhibitor's binding energy on the first clean surface less that on the second, in eV, which is negative where the first binds it more strongly", "methods_and_checks": ["Plane-wave PAW DFT, on periodic slabs. Learned potentials quenched any glass and proposed the poses and paths, and r²SCAN+rVV10 refined the lowest, so it gives the structures, bond lengths and charges. The other functionals' energies are single points on those structures, with hybrids only where the slab has a gap. A lower pose or path may exist, and only a few sorts of first reaction were searched. This method's transition states missed our check against measurements: r²SCAN+rVV10 put 18 of 19, mostly of small molecules on silicon and metals, lower against the gas than experiments do, and was off by 0.38 eV on average (76% of their mean size, or 3.7 decades in a rate at 250 °C), and rev-vdW-DF2 by 0.30 eV (59%). A second check judged r²SCAN+rVV10's mean errors by pass marks that we fixed beforehand. Its measurements are mostly of small molecules, and its desorptions mostly of weakly bound ones, near 200 K. The 55 free-energy barriers to desorption from metals were 22% off, mostly too high, which passes, but is no better than guessing one value for all (rev-vdW-DF2 was 30% off, mostly too low, and misses). Without Au and Ag r²SCAN+rVV10's error is 32%, which would miss. The 31 on bare oxides and graphite were 18% off, which passes (rev-vdW-DF2 was 29% off, and misses). The 20 prefactors of desorption were 1.5 decades off, mostly too high, which only just passes, but is no better than guessing one value for all. The 16 free-energy barriers to a first reaction on metals were 26% off, mostly too low, which misses (rev-vdW-DF2 was 26% off, mostly too low, and misses). The 14 free-energy barriers to a layer's decomposition on metals were 51% off, mostly too high, which misses, and is no better than guessing one value for all (rev-vdW-DF2 was 50% off, and misses). The worst was four times too high, in a perfect layer that left its fragments no free site, and 3 more layers gave no value. The 10 chances that a precursor reacts at a collision were 4.2 decades off, too high in 8, which misses, and is no better than guessing one value for all (rev-vdW-DF2 was 4.0 decades off, too high in 8, and misses). About half of those references are our estimates from the dose that saturates a face, whereas the calculation is for its best site. The 12 chances that H₂ or CH₄ reacts at a collision with a metal were 1.6 decades off, too high in 12, which passes (rev-vdW-DF2 was 1.0 decades off, too high in 10, and passes). The 43 full layers' densities were 27% off, which misses. On metals the outcome was right for 42 of 43 molecules that react on heating, and 18 of 27 that leave whole, which misses. Another 5 of its slowest cases hadn't ended. No rate was checked for a precursor of Mo, Ru or Hf, on a native oxide, or for any precursor on a layer. These are calculated steps on ideal slabs, and no forecast of whether or where a film grows, even where the methods agree. A rule that we built on such steps called 22 of 50 published cases of selective deposition rightly (44%), where always saying “no selectivity” gets 25."], "members": [{"member": "AcOH [acetic acid]", "note": "Its binding on TiN(100) has these doubts. The program warned of the electronic state or energy of the bound molecule (density in vacuum). Its binding on Al₂O₃ has these doubts. One of the face's protons moved to, or well towards, another atom under the bound molecule. The binding includes that, and no barrier to it was searched for.", "r²SCAN+rVV10": 0.29, "rev-vdW-DF2": 0.28, "optB88-vdW": 0.3}, {"member": "Hacac [acetylacetone (enol)]", "r²SCAN+rVV10": -0.75, "rev-vdW-DF2": -0.43, "optB88-vdW": -0.42}, {"member": "SiMe₂(NMe₂)₂ [bis(dimethylamino)dimethylsilane]", "r²SCAN+rVV10": -0.02, "rev-vdW-DF2": 0.09, "optB88-vdW": 0.17}, {"member": "SiMe₃(NMe₂) [(dimethylamino)trimethylsilane]", "r²SCAN+rVV10": -0.03, "rev-vdW-DF2": 0.06, "optB88-vdW": 0.11}, {"member": "aniline", "r²SCAN+rVV10": 0.1, "rev-vdW-DF2": 0.16, "optB88-vdW": 0.21}], "agreement": {"margin": 0.05, "all methods": {"on_each_member's_sign": {"agree": 3, "disagree": 0, "too_close_to_tell": 2}, "on_each_pair's_order": {"agree": 8, "disagree": 0, "too_close_to_tell": 2}}, "rev-vdW-DF2 against r²SCAN+rVV10": {"on_each_member's_sign": {"agree": 3, "disagree": 0, "too_close_to_tell": 2}, "on_each_pair's_order": {"agree": 9, "disagree": 0, "too_close_to_tell": 1}, "mean_difference": 0.114, "mean_absolute_difference_as_percent_of_the_mean_size": 49.6, "mean_absolute_difference_in_changes_between_members_as_percent_of_their_mean_size": 32.1}, "optB88-vdW against r²SCAN+rVV10": {"on_each_member's_sign": {"agree": 3, "disagree": 0, "too_close_to_tell": 2}, "on_each_pair's_order": {"agree": 8, "disagree": 0, "too_close_to_tell": 2}, "mean_difference": 0.156, "mean_absolute_difference_as_percent_of_the_mean_size": 65.5, "mean_absolute_difference_in_changes_between_members_as_percent_of_their_mean_size": 32.6}}}]}